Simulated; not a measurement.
{"formula": "Zr3InCN", "space_group": "P-3m1", "property": "relaxed structure and formation energy", "method": {"name": "r²SCAN", "program": "dft", "known_error": "On alloys and other crystals with few anions or none in our tests, it missed measured formation enthalpies by 0.05 eV per atom and volumes by 1.5% on average. Its competing phases and elements may have used any of our builds. Put on one zero, their energies agreed within 0.13 meV per atom in nine of ten, but about one magnetic run in fifty ended in another state."}, "notes": ["A learned potential took the relaxation's first steps, and DFT finished it. No distortion of lower symmetry was looked for, except any that an order of spins or orbitals brings, so the crystal may be unstable against one.", "The hull is built from a list of measured and predicted phases of these elements, in the same method. Most of those were relaxed by a learned potential and then loosely by DFT, which in a few left the potential's cell as it was.", "In our tests the cohesive energies of 22 transition metals missed by 0.4 eV per atom on average, and a compound carries its elements' errors in proportion.", "The states at the Fermi level are averaged over about 0.1 eV.", "A label such as Zr1 counts that element's sites, in the structure's order.", "Our list of phases has no other structure of this formula, so none was compared."], "structure": {"cell": {"a": 3.327, "c": 20.214}, "sites": [["Zr", "1a", 0, 0, 0], ["Zr", "1b", 0, 0, 0.5], ["Zr", "2d", "1/3", "2/3", 0.125], ["Zr", "2d", "1/3", "2/3", 0.3722], ["In", "2c", 0, 0, 0.247], ["C", "2d", "1/3", "2/3", 0.5702], ["N", "2d", "1/3", "2/3", 0.9355]], "relaxed_in": "r²SCAN", "before_relaxation": {"source": "a calculated one from the Open Quantum Materials Database", "space_group": "P-3m1", "cell": {"a": 3.343, "c": 20.202}, "sites": [["Zr", "1a", 0, 0, 0], ["Zr", "1b", 0, 0, 0.5], ["Zr", "2d", "1/3", "2/3", 0.1246], ["Zr", "2d", "1/3", "2/3", 0.3721], ["In", "2c", 0, 0, 0.2472], ["C", "2d", "1/3", "2/3", 0.5701], ["N", "2d", "1/3", "2/3", 0.934]]}}, "values": {"formation_energy_eV_per_atom": -1.173, "energy_above_hull_meV_per_atom": 33, "cohesive_energy_eV_per_atom": 6.48, "band_gap_eV": 0.0, "states_at_fermi_level_per_eV_per_atom": 0.42, "unenhanced_sommerfeld_coefficient_mJ_per_K2_per_mol_of_atoms": 0.99, "density_g_per_cm3": 7.11, "volume_Å3_per_atom": 16.14, "magnetic_order": "none", "dimensions_of_bonding": 3, "is_polar": false, "nearest_neighbours_Å": {"Zr–C": 2.25, "Zr–N": 2.28, "Zr–In": 3.13}, "neighbours": {"Zr1": "6 N at 2.32 Å and 12 Zr (6 at 3.17 and 6 at 3.33 Å) [ZrN₆ octahedron]", "Zr2": "6 C at 2.39 Å and 12 Zr (6 at 3.22 and 6 at 3.33 Å) [ZrC₆ octahedron]", "Zr3": "3 N at 2.28 Å, 3 In at 3.13 Å and 9 Zr (3 at 3.17 and 6 at 3.33 Å)", "Zr4": "3 C at 2.25 Å, 3 In at 3.18 Å and 9 Zr (3 at 3.22 and 6 at 3.33 Å)", "In": "6 Zr (3 at 3.13 and 3 at 3.18 Å) and 6 In at 3.33 Å [anticuboctahedron]", "C": "6 Zr (3 at 2.25 and 3 at 2.39 Å) [CZr₆ octahedron, angles 88 to 96°]", "N": "6 Zr (3 at 2.28 and 3 at 2.32 Å) [NZr₆ octahedron, angles 87 to 94°]"}, "lowest_mixture_of_other_formulas": [{"formula": "Zr2InC", "space_group": "P6_3/mmc", "share_of_atoms": 0.667, "formation_energy_eV_per_atom": -0.832, "structure_is_from": "the Materials Project"}, {"formula": "ZrN", "space_group": "P6_3/mmc", "share_of_atoms": 0.333, "formation_energy_eV_per_atom": -1.953, "structure_is_from": "our own calculations"}], "energy_above_that_mixture_meV_per_atom": 33}, "notes_on_the_results": {"notes": ["Through its 0 to 6 C and 0 to 6 N, each Zr shares edges with 3 to 12 Zr, and corners with 6 to 9 Zr (Zr–N/C–Zr 94 to 178°). That count leaves out In.", "The formation energy is relative to ω-Zr (lower in r²SCAN than its usual form), tetragonal In, graphite and N₂ molecules.", "The ZrN in the mixture lies 16 meV per atom below a measured form, which is in space group Fm-3m (COD 1538058).", "No lower state came from starting with parallel or opposed spins."]}, "run_times": {"relaxation_and_ground_state": ["The learned potential PET-MAD, first guess at the structure, which DFT may not use (12 atoms): 12 s on 4 vCPUs (AMD EPYC).", "r²SCAN single point, 10 runs (12 atoms): from 9 s (225 k-points, light settings) to 24 s (225 k-points, spin-polarised, light settings) on 4 vCPUs (AMD EPYC), summing to 2.6 min.", "r²SCAN single point, 3 runs (24 atoms, spin-polarised, light settings): from 12 s (121 k-points) to 27 s (108 k-points) on 16 vCPUs (AMD EPYC), summing to 63 s.", "r²SCAN relaxation (12 atoms, 242 k-points, 5 steps): 8 s on 16 vCPUs (AMD EPYC).", "r²SCAN single point with band energies (12 atoms, 288 k-points, bands at 172 k-points): 11 s on 16 vCPUs (AMD EPYC).", "Together these used 33 vCPU-minutes."]}}